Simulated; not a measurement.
{"formula": "Cs2CaCdBr6", "space_group": "P-3m1", "property": "orbital make-up of the electronic states", "method": {"name": "r²SCAN+rVV10, with Löwdin's projections of the states", "program": "our DFT code", "known_error": "In our tests on 61 crystals, our DFT code and VASP agreed within 0.05 eV on a centre and 1 point on a share nine times in ten, but another choice of orbitals often changes a share by 10 to 60% of itself, and typically moves a centre by 0.1 eV, or by 0.3 for an early metal's d and 0.7 for a metal's p."}, "notes": ["Our DFT code projects the states on free atoms' orbitals, made orthogonal by Löwdin's method, and our own script averages over energy, so counts and shares are approximate.", "A shell's centre is the mean energy of the middle 80% of its filled states, over all its element's atoms, and its marks are the means around their 10% and 90% points. Its count includes its share of the bonds, so a formally empty shell has one too.", "In our tests against measurement (in arXiv:1505.05245 and arXiv:2007.11150), r²SCAN put the d states of Zn and Cd 1.6 to 3.2 eV too high.", "Energies are from the valence-band top, and states are counted down to −17 eV. A shell may have gaps between its marks, so its centre is a mean and needn't be a level. Weight in a distant band can pull a mark far out, and the centre too.", "The shares of the highest filled and the lowest empty state are means over any states that are degenerate with them. Those within 0.3 eV can differ, since a flatter band nearby can outweigh that state.", "The empty d shell of Ca is projected on for the shares, and not for the counts.", "The empty d shell of Cs isn't projected on, so the other atoms' shares take in part of that weight.", "The d shell of Ca is wide enough to take in part of the neighbours' states, so its weight in the filled states can be too high.", "These states are calculated without spin–orbit coupling, which would split Br 4p and Cs 5p.", "The remaining notes are on the crystal's structure and ground state.", "The gap of a halide in r²SCAN+rVV10 is typically 25 to 35% too narrow, by our tests."], "caution": "Some of these results are doubtful; see the notes after them.", "values": {"filled_shells": {"Cs 5p": {"electrons_per_atom": 6.0, "centre_eV": -6.6, "lower_mark_eV": -6.7, "upper_mark_eV": -6.5}, "Cd 4d": {"electrons_per_atom": 10.0, "centre_eV": -7.01, "lower_mark_eV": -7.1, "upper_mark_eV": -6.9}, "Br 4p": {"electrons_per_atom": 5.7, "centre_eV": -1.12, "lower_mark_eV": -2.4, "upper_mark_eV": -0.3}}, "shares_within_0.3_eV_of_the_valence_band_top_percent": {"Br 4p": 97, "Cd 4d": 2, "the rest": 1}, "shares_within_0.3_eV_of_the_conduction_band_bottom_percent": {"Br 4p": 24, "Ca 3d": 2, "the rest": 74}, "shares_of_the_highest_filled_state_percent": {"Br 4p": 97, "Cd 4d": 3, "the rest": 1}, "shares_of_the_lowest_empty_state_percent": {"Br 4p": 21, "Ca 3d": 1, "the rest": 78}}, "structure": {"cell": {"a": 7.689, "c": 6.783}, "sites": [["Cs", "2d", "1/3", "2/3", 0.2634], ["Ca", "1a", 0, 0, 0], ["Cd", "1b", 0, 0, 0.5], ["Br", "6i", 0.169, 0.831, 0.7413]], "relaxed_in": "r²SCAN+rVV10", "starting_structure": "a calculated one from the Alexandria database"}, "ground_state": {"method": "r²SCAN+rVV10", "program": "our DFT code", "energy_above_hull_meV_per_atom": 9, "magnetic_order": "none"}, "notes_on_the_results": {"notes": ["The highest energy at which Cs 5p holds most of the states is −6.52 eV, and the next band begins 2.80 eV above that.", "The rest of the states lies in shells that aren't named, such as most elements' outer s, or in no orbital, as between the atoms. At the conduction-band bottom it is so large that the named shells are a poor description. Most metals' empty p shells aren't projected on, so their neighbours' counts and shares take in part of that weight."]}, "run_times": {"this_property": ["Our DFT code, r²SCAN+rVV10 single point with density of states, 2 runs (10 atoms, 4×4×4 k-mesh, 648-point k-mesh for the density of states): 11 to 27 s each on 16 vCPUs.", "Of these, the runs added for the analysis of the shells (methods run: r²SCAN+rVV10) used 7.2 vCPU-minutes.", "Of these, the runs added for the analysis of the band edges (methods run: r²SCAN+rVV10) used 2.9 vCPU-minutes.", "A calculation may also rest on runs that weren't added for it."]}}